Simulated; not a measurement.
{"material": "amorphous Si₆₃La₂₀Ca₁₇ oxynitride with 55% N", "family": "silicate glasses and oxynitrides", "design": {"base": "Si", "second": "La", "second_percent": 20, "third": "Ca", "third_percent": 17, "fourth": null, "fourth_percent": 0, "nitrogen": 55}, "nominal_atomic_percent": {"Ca": 7.21, "La": 8.49, "N": 31.66, "O": 25.91, "Si": 26.73}, "method": "One cell of this glass, which learned potentials quenched from the melt and DFT then relaxed. One cell's values scatter about the glass's. Springs kept the hot anions from pairing. So fast a quench leaves more disorder than a real glass has, and the composition may really crystallise or unmix. VASP then calculated the cells in r²SCAN+rVV10 at one k-point, without spin. A cell counts as relaxed if no force is over 0.15 eV/Å. A learned potential proposes how the ions follow a strain or a field, and directions in which it slides are pinned. That can leave one cell's modulus a fifth too high. The moduli are Voigt's averages, an upper bound. Neighbours are counted within 1.32 times the cation's usual distance to its three nearest anions, and their means are over the cations. The mean bond length averages each kind of bond's median. The formation energy is from the elements' crystals and molecules, whose runs had their own cutoff and k-meshes, with no correction. The electrons' responses are plain r²SCAN's. The spectrum is of independent electrons on a finer mesh, with the empty bands raised by HSE06's shift. Tauc's line is fitted where α is 30,000 to 200,000 per cm, and no gap is given where it ends well below the cells' lowest transitions. The index is at 633 nm, from ε∞ in a finite field, with that spectrum's dispersion.", "check_against_measurements": {"summary": "Against measurements on dense films and bulk glasses of oxides and oxynitrides, this method's mean error, and its root-mean-square error in a change, were: density 1% low and 5% (45 cases); Young's modulus 18% low and 21% (29 cases); index 1% high and 3% (34 cases); dielectric constant κ 3% low and 37% (76 cases); Tauc gap 13% low and 23% (31 cases, and 1 with no value). Over amorphous materials of all sorts, they were 1% high and 2% for 50 bond lengths, and 1% high and 13% for 53 coordination numbers. No formation energy or thermal conductivity was compared.", "properties": {"density": {"bar": "met", "least_change_taken_as_resolved": "12%"}, "Young's modulus": {"bar": "missed, with an error in a change of 21% (23% among films), against a bar of 11% and 64% for predicting no change", "least_change_taken_as_resolved": "26%"}, "refractive index": {"bar": "missed, with an error in a change of 4.1% among films, against a bar of 3.5% and 19% for predicting no change", "least_change_taken_as_resolved": "7%"}, "dielectric constant κ": {"bar": "missed, with an error in a change of 37% (45% among films), against a bar of 15% and 90% for predicting no change", "least_change_taken_as_resolved": "57%"}, "Tauc gap": {"bar": "missed, with an error in a change of 23%, against a bar of 9% and 39% for predicting no change", "least_change_taken_as_resolved": "26%"}, "mean bond length": {"bar": "missed, with an error in a change of 2.7% among films, against a bar of 2% and 22% for predicting no change", "least_change_taken_as_resolved": "4%"}, "mean coordination number": {"bar": "missed, with an error in a change of 13% (15% among films), against a bar of 10% and 69% for predicting no change", "least_change_taken_as_resolved": "17%"}}}, "atoms_in_the_cell": {"Ca": 7, "La": 9, "N": 31, "O": 26, "Si": 26}, "density_g_per_cm3": 3.765, "youngs_modulus_gpa": 96.88, "mean_coordination": 4.81, "mean_bond_length_angstrom": 2.1, "formation_energy_ev_per_atom": -2.162, "static_dielectric_constant": 13.477, "refractive_index": 1.948, "tauc_gap_ev": 4.172, "bulk_modulus_gpa": 80.108, "shear_modulus_gpa": 37.306, "electronic_dielectric_constant": 3.676, "hse06_gap_between_levels_at_gamma_ev": 3.828, "failures": [], "structure_from_the_learned_potential": {"cubic_cell_side_angstrom": 11.129, "positions_angstrom": {"Ca": [[3.0, 9.983, 7.393], [2.94, 6.812, 5.09], [2.481, 2.044, 6.302], [0.777, 10.276, 10.397], [7.28, 0.845, 6.807], [10.124, 1.661, 4.424], [9.285, 4.432, 2.843]], "La": [[6.127, 10.634, 2.529], [6.444, 2.852, 3.003], [1.456, 10.104, 3.358], [9.083, 8.361, 1.641], [7.362, 3.472, 9.539], [3.411, 5.033, 1.529], [4.119, 1.397, 10.766], [4.054, 6.663, 8.807], [10.828, 5.341, 10.648]], "N": [[5.225, 8.837, 8.94], [1.048, 2.828, 10.802], [10.479, 9.78, 7.982], [3.72, 3.705, 10.792], [1.762, 5.367, 9.521], [8.11, 10.689, 0.84], [8.412, 1.731, 2.633], [9.32, 3.67, 5.167], [3.092, 3.29, 3.213], [2.263, 3.217, 8.22], [5.397, 10.416, 0.119], [10.483, 7.358, 8.054], [6.609, 7.387, 5.574], [0.967, 3.428, 5.158], [7.244, 10.979, 9.073], [0.282, 3.095, 2.539], [8.91, 5.593, 9.258], [5.126, 9.758, 4.66], [10.248, 6.111, 1.648], [6.607, 4.465, 4.896], [1.006, 8.372, 5.738], [10.612, 1.098, 0.608], [8.511, 5.795, 6.591], [11.01, 4.753, 7.364], [3.353, 8.182, 10.654], [9.605, 8.22, 5.506], [3.552, 8.218, 2.42], [1.658, 5.495, 3.201], [7.98, 8.265, 8.889], [6.257, 5.786, 9.794], [3.171, 0.55, 4.112]], "O": [[1.108, 0.276, 6.823], [6.633, 9.639, 6.863], [0.227, 7.864, 3.22], [7.468, 3.2, 7.214], [10.206, 8.656, 10.545], [10.184, 10.701, 2.723], [5.256, 6.58, 1.087], [5.125, 6.366, 3.578], [7.776, 6.985, 0.181], [6.983, 4.562, 1.171], [6.518, 8.366, 2.428], [5.899, 1.15, 4.602], [10.891, 1.003, 9.013], [9.594, 0.83, 6.537], [4.257, 0.503, 6.608], [4.22, 8.08, 6.55], [2.555, 5.742, 6.963], [8.097, 6.461, 3.925], [10.825, 5.887, 4.905], [1.549, 9.489, 1.189], [4.662, 1.487, 2.003], [6.543, 1.675, 10.903], [2.086, 1.179, 1.708], [9.565, 3.125, 10.116], [3.132, 10.609, 9.652], [1.584, 6.892, 1.029]], "Si": [[5.106, 7.595, 2.411], [6.944, 0.046, 10.738], [2.594, 8.238, 0.996], [9.734, 5.841, 7.787], [6.536, 5.882, 0.371], [6.731, 9.46, 8.523], [8.307, 7.12, 5.521], [5.596, 8.726, 5.897], [10.806, 8.533, 6.832], [1.474, 3.819, 3.59], [2.318, 3.725, 9.847], [10.8, 4.353, 5.682], [9.255, 0.57, 1.691], [4.605, 0.199, 5.051], [10.762, 0.299, 7.493], [6.488, 6.069, 4.459], [3.268, 1.674, 2.858], [9.686, 8.589, 9.015], [7.703, 6.726, 9.593], [4.349, 9.502, 10.207], [1.595, 4.78, 7.863], [7.93, 4.207, 5.994], [0.749, 2.128, 1.283], [10.704, 2.026, 10.259], [11.008, 7.484, 4.79], [0.603, 6.44, 2.309]]}}, "structure_relaxed_by_dft": {"cubic_cell_side_angstrom": 11.112, "positions_angstrom": {"Ca": [[2.988, 9.958, 7.393], [2.943, 6.793, 5.083], [2.495, 2.041, 6.285], [0.793, 10.259, 10.392], [7.261, 0.839, 6.788], [10.126, 1.641, 4.432], [9.28, 4.392, 2.848]], "La": [[6.131, 10.631, 2.52], [6.443, 2.851, 3.002], [1.444, 10.086, 3.387], [9.074, 8.37, 1.632], [7.355, 3.468, 9.531], [3.426, 5.021, 1.545], [4.117, 1.406, 10.77], [4.022, 6.655, 8.793], [10.824, 5.36, 10.619]], "N": [[5.204, 8.832, 8.923], [1.07, 2.825, 10.785], [10.488, 9.767, 7.97], [3.735, 3.717, 10.793], [1.783, 5.365, 9.502], [8.106, 10.68, 0.841], [8.436, 1.763, 2.625], [9.305, 3.644, 5.174], [3.096, 3.28, 3.228], [2.293, 3.211, 8.212], [5.393, 10.407, 0.121], [10.466, 7.344, 8.048], [6.594, 7.373, 5.546], [0.975, 3.421, 5.176], [7.237, 10.961, 9.055], [0.296, 3.061, 2.565], [8.887, 5.584, 9.251], [5.12, 9.73, 4.633], [10.23, 6.075, 1.636], [6.602, 4.465, 4.874], [1.016, 8.342, 5.725], [10.607, 1.1, 0.602], [8.5, 5.779, 6.579], [10.996, 4.74, 7.367], [3.301, 8.209, 10.623], [9.594, 8.202, 5.501], [3.525, 8.234, 2.421], [1.662, 5.476, 3.202], [7.964, 8.249, 8.867], [6.23, 5.787, 9.761], [3.166, 0.542, 4.117]], "O": [[1.095, 0.276, 6.751], [6.623, 9.621, 6.845], [0.225, 7.835, 3.207], [7.428, 3.2, 7.21], [10.182, 8.651, 10.536], [10.161, 10.684, 2.726], [5.209, 6.635, 1.048], [5.115, 6.356, 3.537], [7.749, 6.97, 0.188], [6.874, 4.575, 1.187], [6.515, 8.36, 2.427], [5.892, 1.144, 4.61], [10.906, 1.01, 8.984], [9.56, 0.824, 6.536], [4.255, 0.48, 6.608], [4.202, 8.075, 6.535], [2.562, 5.728, 6.946], [8.09, 6.451, 3.905], [10.801, 5.859, 4.889], [1.492, 9.459, 1.211], [4.669, 1.488, 2.017], [6.543, 1.679, 10.883], [2.103, 1.172, 1.705], [9.554, 3.114, 10.087], [3.133, 10.631, 9.642], [1.591, 6.857, 1.031]], "Si": [[5.081, 7.618, 2.398], [6.94, 0.045, 10.718], [2.568, 8.232, 0.996], [9.716, 5.823, 7.783], [6.477, 5.896, 0.356], [6.717, 9.444, 8.507], [8.292, 7.103, 5.514], [5.586, 8.709, 5.879], [10.8, 8.51, 6.825], [1.484, 3.803, 3.606], [2.336, 3.73, 9.837], [10.779, 4.334, 5.69], [9.25, 0.581, 1.685], [4.6, 0.182, 5.045], [10.751, 0.3, 7.473], [6.476, 6.063, 4.426], [3.271, 1.665, 2.866], [9.668, 8.582, 8.999], [7.682, 6.717, 9.578], [4.336, 9.503, 10.194], [1.598, 4.762, 7.844], [7.911, 4.198, 5.982], [0.762, 2.12, 1.282], [10.707, 2.026, 10.239], [10.991, 7.458, 4.782], [0.598, 6.412, 2.307]]}}, "run_times": ["melt and quench on the learned potential PET-MAD-S 1.6 (with VASP's single points, to correct its pressure), 6 runs (99 to 104 atoms): 4,248 to 9,092 s each on 4 vCPUs (AMD EPYC, Intel Xeon).", "r²SCAN+rVV10 relaxation in VASP, 6 runs (99 to 104 atoms): 272 to 1,359 s each on 16 vCPUs (AMD EPYC, Intel Xeon).", "r²SCAN response to a field in VASP, 4 runs (99 to 104 atoms): 1,088 to 3,523 s each on 16 vCPUs (AMD EPYC, Intel Xeon).", "r²SCAN+rVV10 force constants in VASP, 4 runs (99 to 104 atoms): 584 to 2,561 s each on 16 vCPUs (AMD EPYC, Intel Xeon).", "r²SCAN+rVV10 elastic constants in VASP, 6 runs (99 to 104 atoms): 911 to 1,607 s each on 16 vCPUs (AMD EPYC, Intel Xeon).", "HSE06 levels in VASP, 4 runs (99 to 104 atoms): 122 to 262 s each on 16 vCPUs (AMD EPYC, Intel Xeon).", "r²SCAN optical spectrum in VASP, 4 runs (99 to 104 atoms): 705 to 1,059 s each on 16 vCPUs (AMD EPYC, Intel Xeon)."]}